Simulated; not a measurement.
{"material": "I4₁md NbP(103) on Pm-3m YAg(110)", "family": "joints between two conductors", "design": {"substrate": "YAg", "film": "NbP", "fit": 1}, "method": "One abrupt interface between two stoichiometric slabs in vacuum, at 0 K, with the film strained to the substrate. Indices are on the axes of each space group's standard setting. Each crystal was relaxed beforehand in r²SCAN+rVV10 in VASP. The learned potential PET-MAD ranked its faces and endings, and with D3 chose the arrangement, and but for magnetic metals and some other magnets set the film's thinning and inner displacements and each slab's far face, which DFT holds as they are. r²SCAN+rVV10 in our DFT code (PAW, 480 eV, dipole correction) relaxed up to 6 Å on each side of the interface, and the same atoms of each slab alone, for up to three pairs of endings. The values are those of the pair with the highest work of separation less the cost of its two cuts, which is the potential's less what the bare slabs gain in DFT.", "check_against_measurements": {"summary": "The works were compared with published values for 30 pairs. The 6 pairs of solid elements, whose values rest on estimated surface energies, were 0.27 J/m² off (root mean square), but the 24 of a metal on a carbide, nitride or boride, mostly measured as liquid drops and then raised by 28% (the median by which the solid metals' calculated surface energies exceed their liquids' measured surface tensions), were 1.3 J/m² too high on average, and their differences hardly beat predicting none (1.15 against 1.26 J/m²). The work functions of 41 faces, nearly all of elements, were 0.31 eV off, and 0.11 eV too low on average. Works between other compounds, and the distance, are unchecked. About a fifth of the library was added after this comparison: most of its magnets, ordered alloys and semimetals, every crystal of over 24 atoms, and those with Pr, Nd or a noble gas.", "properties": {"work of separation": {"bar": "missed, with an error in a change of 1.18 J/m², against a bar of 0.45 and 1.44 for predicting no change", "least_change_taken_as_resolved": "1.45 J/m²"}, "contact potential": {"bar": "missed, with an error in a change of 0.41 eV, against a bar of 0.30 and 0.82 for predicting no change", "least_change_taken_as_resolved": "0.45 eV"}}}, "warnings": ["Nothing tests how far the two crystals would react in time, or whether this interface could be grown. Other faces, endings or oxygen contents can give very different values."], "substrate": {"formula": "YAg", "space_group": "Pm-3m", "lattice_lengths_A": [3.61, 3.61, 3.61], "face": "(110)", "cells_in_the_ending": 1, "outer_planes_before_relaxing": "YAg, YAg at 2.6 Å", "on_the_relaxed_bare_face": "each element's outermost atom lies at a depth of 0.0 Å for Y and 0.3 Å for Ag", "bare_work_function_eV": 3.39}, "film": {"formula": "NbP", "space_group": "I4_1md", "lattice_lengths_A": [3.334, 3.334, 11.399], "face": "(103)", "cells_in_the_ending": 1, "outer_planes_before_relaxing": "P, NbP at 0.6 Å, Nb at 1.3 Å, P at 2.5 Å", "on_the_relaxed_bare_face": "each element's outermost atom lies at a depth of 0.0 Å for P and 0.8 Å for Nb", "note": "The lattice lengths are the unstrained crystal's, and the bare levels the strained film's.", "bare_work_function_eV": 5.03}, "fit": "3 cells of NbP(103) on 4 of YAg(110), with [33-1] along [1-12], in 73.7 Å² and 100 atoms; the film is strained by +2.1% and −4.8% in the plane and +0.7% along its normal", "values": {"work_of_separation_J_per_m2": 2.51, "shortest_distance_across_A": 2.41, "contact_potential_eV": 1.64}, "standard_errors": {}, "definitions": {"work_of_separation_J_per_m2": "The energy to part the interface into two relaxed slabs, with the film still strained.", "shortest_distance_across_A": "The shortest distance between an atom of the substrate and one of the film.", "contact_potential_eV": "The film's work function less the substrate's, on the bare faces that join."}, "search": ["the learned potential PET-MAD, with D3's dispersion, relaxed 32 placings, and has a work of separation of 2.63 J/m² for this one", "YAg ends, before relaxing and in one cell of its face, in YAg, YAg at 2.6 Å", "NbP ends, before relaxing and in one cell of its face, in P, NbP at 0.6 Å, Nb at 1.3 Å, P at 2.5 Å"], "other_endings": [], "bonding": "shortest distance across 2.41 Å (P–Ag, the film's atom first); contacts within 1.17 times their covalent radii and 0.7 Å of both atoms' shortest: P–Ag 8.1 per nm² at 2.41–2.71 Å, P–Y 13.6 per nm² at 2.64–3.04 Å, Nb–Y 8.1 per nm² at 3.00–3.67 Å, Nb–Ag 1.4 per nm² at 3.05 Å", "structure": {"cell_A": [[7.22, 5.105, 0.0], [-7.22, 5.105, 0.0], [0.0, 0.0, 38.4]], "symbols": "Y Ag Y Ag Y Ag Y Ag Y Ag Y Ag Y Ag Y Ag Y Ag Y Ag Y Ag Y Ag Y Ag Y Ag Y Ag Y Ag Y Ag Y Ag Y Ag Y Ag Nb Nb P P Nb Nb P P Nb Nb P P Nb Nb P P Nb Nb P P Nb Nb P P Nb Nb P P Nb Nb P P Nb Nb P P Nb Nb P P Nb Nb P P Nb Nb P P Nb Nb P P Nb Nb P P Nb Nb P P", "substrate_atoms": 40, "positions_from_the_learned_potential_A": [[-3.61, 5.1, 7.57], [-1.81, 7.65, 7.79], [-3.61, 7.65, 10.15], [-1.8, 5.1, 10.05], [-3.61, 5.11, 12.69], [-1.8, 7.66, 12.69], [-3.53, 7.65, 15.34], [-1.84, 5.01, 15.27], [-3.58, 4.77, 18.0], [-1.75, 7.69, 18.04], [0.0, 10.21, 7.57], [1.8, 2.55, 7.79], [-0.0, 2.55, 10.15], [-5.41, 5.1, 10.05], [0.0, 0.0, 12.69], [1.8, 2.55, 12.69], [0.11, 2.55, 15.13], [-5.36, 5.07, 15.41], [-0.05, 0.14, 17.82], [1.86, 2.59, 17.66], [0.0, 5.1, 7.57], [1.8, 7.65, 7.79], [-0.0, 7.65, 10.15], [1.81, 5.1, 10.05], [0.0, 5.11, 12.69], [1.8, 7.66, 12.69], [-0.12, 7.66, 15.15], [1.88, 5.12, 15.41], [-0.06, 5.02, 17.82], [1.43, 7.68, 17.51], [3.61, 5.1, 7.57], [-1.81, 2.55, 7.79], [3.61, 7.65, 10.15], [5.42, 5.1, 10.05], [3.61, 5.11, 12.69], [-1.8, 2.55, 12.69], [3.58, 7.66, 15.17], [5.38, 5.19, 15.28], [3.64, 5.49, 18.0], [-1.57, 2.58, 17.52], [2.37, 7.69, 30.83], [-0.65, 7.69, 30.23], [4.2, 5.99, 30.68], [1.01, 5.99, 29.72], [-2.81, 2.59, 28.64], [1.4, 7.69, 27.86], [-1.1, 7.69, 27.87], [3.16, 5.99, 27.22], [-0.68, 5.99, 26.02], [3.5, 7.69, 25.35], [1.03, 7.69, 25.37], [-1.99, 7.69, 24.68], [1.45, 5.97, 23.53], [-1.62, 5.99, 22.79], [3.15, 7.69, 22.88], [0.1, 7.69, 22.35], [3.56, 5.95, 21.1], [0.57, 6.13, 20.56], [-1.89, 5.92, 20.12], [2.39, 7.69, 19.73], [-4.85, 5.99, 30.83], [-0.65, 0.88, 30.23], [-3.02, 4.29, 30.68], [1.01, 9.39, 29.72], [-2.81, 5.99, 28.64], [-5.82, 5.99, 27.86], [-1.1, 0.88, 27.87], [-4.06, 4.29, 27.22], [-0.68, 9.39, 26.02], [-3.72, 5.99, 25.35], [1.03, 0.88, 25.37], [5.23, 5.98, 24.67], [-5.77, 4.31, 23.53], [5.6, 4.29, 22.79], [-4.07, 6.07, 22.84], [0.11, 0.88, 22.21], [-3.66, 4.33, 21.1], [0.58, 9.25, 20.56], [5.34, 4.37, 20.12], [-5.19, 5.97, 19.74], [2.37, 4.29, 30.83], [-0.65, 4.29, 30.23], [-3.02, 7.69, 30.68], [1.01, 2.58, 29.72], [4.41, 4.29, 28.64], [1.4, 4.29, 27.86], [-1.1, 4.29, 27.87], [3.16, 2.59, 27.22], [-0.68, 2.59, 26.02], [3.5, 4.29, 25.35], [1.03, 4.29, 25.37], [-1.99, 4.29, 24.67], [1.42, 2.59, 23.51], [-1.61, 2.59, 22.81], [3.15, 4.21, 22.84], [0.11, 4.29, 22.21], [3.57, 2.59, 20.86], [0.41, 2.59, 20.42], [-2.02, 2.59, 20.19], [2.03, 4.31, 19.75]], "relaxed_positions_A": [[-3.61, 5.1, 7.57], [-1.81, 7.65, 7.79], [-3.61, 7.65, 10.15], [-1.8, 5.1, 10.05], [-3.61, 5.11, 12.69], [-1.8, 7.66, 12.69], [-3.55, 7.66, 15.38], [-1.87, 5.03, 15.24], [-3.61, 4.78, 17.97], [-1.69, 7.68, 18.17], [0.0, 10.21, 7.57], [1.8, 2.55, 7.79], [-0.0, 2.55, 10.15], [-5.41, 5.1, 10.05], [0.0, 0.0, 12.69], [1.8, 2.55, 12.69], [0.07, 2.56, 15.14], [-5.35, 5.09, 15.35], [-0.09, 0.09, 17.8], [1.74, 2.58, 17.68], [0.0, 5.1, 7.57], [1.8, 7.65, 7.79], [-0.0, 7.65, 10.15], [1.81, 5.1, 10.05], [0.0, 5.11, 12.69], [1.8, 7.66, 12.69], [-0.12, 7.66, 15.16], [1.88, 5.12, 15.36], [-0.09, 5.06, 17.8], [1.39, 7.68, 17.51], [3.61, 5.1, 7.57], [-1.81, 2.55, 7.79], [3.61, 7.65, 10.15], [5.42, 5.1, 10.05], [3.61, 5.11, 12.69], [-1.8, 2.55, 12.69], [3.57, 7.66, 15.18], [5.35, 5.19, 15.24], [3.61, 5.47, 17.97], [-1.55, 2.57, 17.56], [2.42, 7.69, 30.85], [-0.6, 7.68, 30.26], [4.25, 5.98, 30.71], [1.05, 5.98, 29.75], [-2.77, 2.58, 28.67], [1.45, 7.69, 27.89], [-1.05, 7.69, 27.89], [3.2, 5.98, 27.25], [-0.64, 5.99, 26.05], [3.55, 7.69, 25.38], [1.08, 7.69, 25.4], [-1.94, 7.69, 24.69], [1.48, 5.97, 23.56], [-1.59, 5.98, 22.8], [3.19, 7.69, 22.9], [0.12, 7.69, 22.34], [3.57, 5.97, 21.11], [0.59, 6.13, 20.52], [-1.88, 5.88, 20.12], [2.5, 7.69, 19.66], [-4.8, 5.99, 30.85], [-0.6, 0.88, 30.26], [-2.97, 4.28, 30.71], [1.05, 9.38, 29.75], [-2.77, 5.98, 28.67], [-5.77, 5.98, 27.89], [-1.05, 0.88, 27.89], [-4.02, 4.28, 27.25], [-0.64, 9.39, 26.05], [-3.67, 5.99, 25.38], [1.08, 0.88, 25.4], [5.28, 5.98, 24.7], [-5.74, 4.3, 23.56], [5.63, 4.28, 22.8], [-4.04, 6.05, 22.84], [0.15, 0.87, 22.23], [-3.65, 4.3, 21.11], [0.59, 9.24, 20.52], [5.34, 4.39, 20.12], [-5.18, 5.96, 19.75], [2.42, 4.28, 30.85], [-0.6, 4.28, 30.26], [-2.97, 7.68, 30.71], [1.05, 2.58, 29.75], [4.45, 4.28, 28.67], [1.45, 4.28, 27.89], [-1.05, 4.28, 27.89], [3.2, 2.58, 27.25], [-0.64, 2.58, 26.05], [3.55, 4.28, 25.38], [1.08, 4.28, 25.4], [-1.94, 4.29, 24.7], [1.45, 2.58, 23.54], [-1.58, 2.58, 22.83], [3.18, 4.22, 22.84], [0.15, 4.3, 22.23], [3.57, 2.58, 20.91], [0.44, 2.58, 20.44], [-1.99, 2.58, 20.22], [2.04, 4.31, 19.75]], "largest_force_eV_per_A": 0.023}, "run_times": ["structure search with the learned potential PET-MAD and D3 (100 atoms): 124 s on 16 vCPUs (AMD EPYC).", "r²SCAN+rVV10 relaxation of a slab in our DFT code, 3 runs (40 to 100 atoms): 29 to 173 s each on 16 vCPUs (AMD EPYC, Intel Xeon).", "r²SCAN+rVV10 single point of a slab in our DFT code, 3 runs (40 to 100 atoms): 29 to 157 s each on 16 vCPUs (AMD EPYC, Intel Xeon)."]}